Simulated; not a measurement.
{"reaction": "Pb(NMe2)2 → Pb(NMe2) + NMe2", "what": "Loss of NMe2 from bis(dimethylamido)lead as a radical, in the gas", "ligands": {"NMe2": "dimethylamido"}, "about": "Each species is calculated as one uncharged molecule in vacuum, in its lowest form found, whatever its form in a real solid, liquid or vapour. Molecules are chosen to fill series, and some have never been made.", "series": ["Loss of NMe2 from M(NMe2)2 as a radical, in the gas", "Loss of X from PbX2 as a radical, in the gas", "Loss of NMe2 from Pb(NMe2)ₙ as a radical, in the gas"], "method": {"program": "The DFT code, in Gaussian basis sets, with all electrons and scalar relativity (X2C).", "structures": "Shapes, conformers and spins were searched with the learned potential OrbMol-v2. The lowest few of each spin were then relaxed in PBE0-D3(BJ), which also gave the harmonic vibrations. That used x2c-TZVPPall on C and H, and the energies' basis on other atoms.", "energies": "Single points on those structures, each with a search for lower electronic states, in x2c-TZVPPall (quadruple zeta from K on) with added diffuse functions, and with no counterpoise correction. Open shells are unrestricted, and so is a singlet where that lowers it. Each species has the spin that is lowest in ωB97M-V, which is the main method. ωB97M(2) is a double hybrid.", "CCSD(T)": "On restricted Hartree–Fock orbitals, in x2c-TZVPPall, plus MP2's change on going to x2c-QZVPPall with added diffuse functions. Hf to Hg instead have cc-pwCVTZ-PP and cc-pwCVQZ-PP, with core potentials. The valence is correlated, with any shells just under it, and the rest is frozen. It isn't extrapolated to a complete basis.", "thermal_terms": "An ideal gas at 1 bar, of rigid rotors with PBE0-D3(BJ)'s unscaled harmonic vibrations. The entropy of modes under about 100 cm⁻¹ is damped by Grimme's formula. Only one conformer counts, so entropies and free energies of floppy molecules are rough. All the methods share these terms, and the spin–orbit shift.", "charges_and_bond_orders": "Intrinsic charges and spin populations come from the DFT code's own form of intrinsic atomic orbitals, and bond orders are Wiberg–Mayer indices in similar orbitals.", "spin_orbit_coupling": "Its shift is that of self-consistent two-component PBE0, in a triple-zeta basis with spin–orbit core potentials on heavy atoms. A light degenerate radical has its first-order lowering instead, and a free F, Cl or Br atom has its hydride's shift plus that lowering (an atom's from the DFT code's built-in PBE atom)."}, "check_against_measurements": "This reaction counts as unchecked, as the check had too few cases like it. On 36 measured main-group bond enthalpies (nearly all to H, halogens or alkyls, and none of them to Ga or In), ωB97M-V is off by a mean of 10 kJ/mol (3.1%), and passes the marks that were set beforehand.", "check_of_the_search": "Of 139 random reactions that were searched again, with 2.5 times the effort and other random starts, 0 of 263 species and 2 of 32 saddles came out over 4 kJ/mol lower. The largest fall in a barrier was 41 kJ/mol (13%). The reaction enthalpies moved by a mean of 0.1 kJ/mol (0.04%). That leaves out 1 whose repeat hadn't ended.", "products_less_reactants": {"enthalpy_at_298_K_kJ_per_mol": {"ωB97M-V": 188.1, "PBE0-D3(BJ)": 181.2, "r²SCAN-D4": 174.4, "ωB97M(2)": 197.8, "CCSD(T)": 195.2}, "agreement": "The 5 values agree on its sign. They span 23 kJ/mol, or 12% of ωB97M-V's.", "its_parts_kJ_per_mol": {"ωB97M-V electronic energy": 222.3, "spin–orbit shift": -25.0, "PBE0-D3(BJ) zero-point energy": -10.2, "heating to 298 K": 1.0}, "PBE0-D3(BJ)_entropy_at_298_K_J_per_mol_K": 178, "ωB97M-V_Gibbs_energy_at_1_bar_kJ_per_mol": {"298 K": 135, "500 K": 98, "700 K": 61}, "D3(BJ)_dispersion's_part_of_PBE0's_value_kJ_per_mol": 13.3}, "the_broken_bond_in_PBE0-D3(BJ)": {"ligand": "NMe2", "distances_Å": {"Pb–N": 2.14}, "bond_order": 0.97, "relaxed_force_constant_N_per_m": 230, "ligand's_intrinsic_charge_e": -0.34, "ligand's_Bader_charge_e": -0.51, "electronic_energy_to_part_the_unrelaxed_fragments_kJ_per_mol": 218, "their_relaxation_afterwards_kJ_per_mol": {"the rest": -2, "the ligand": -2}}, "ceilings_on_the_rate": {"method": "A rough ceiling, as no path was searched: the equilibrium constant, times the rate at which the two products would rejoin if every collision of hard spheres 5 Å across did so, and at most kT/h. A barrier to rejoining, a change of spin or the need to line up makes the real rate lower, perhaps by powers of ten. It's the forward rate alone, in the high-pressure limit, so a small molecule at a reactor's pressure can be far slower, and a surface far faster. The rates aren't checked against measurements, and an error of 10 kJ/mol changes one 8-fold at 300 °C. The methods share their entropies, whose error can be tenfold too, and isn't in the spread.", "200 °C": {"log10_of_the_rate_per_s": {"ωB97M-V": -1.5, "PBE0-D3(BJ)": -0.8, "r²SCAN-D4": 0.0, "ωB97M(2)": -2.6, "CCSD(T)": -2.3}, "spread_across_methods_in_powers_of_ten": 2.6, "in_ωB97M-V": {"set_by": "the products' parting", "ΔH_kJ_per_mol": 186, "log10_of_the_prefactor_of_exp(−ΔH/RT)_per_s": 19.0}}, "300 °C": {"log10_of_the_rate_per_s": {"ωB97M-V": 2.1, "PBE0-D3(BJ)": 2.7, "r²SCAN-D4": 3.3, "ωB97M(2)": 1.2, "CCSD(T)": 1.4}, "spread_across_methods_in_powers_of_ten": 2.1, "in_ωB97M-V": {"set_by": "the products' parting", "ΔH_kJ_per_mol": 185, "log10_of_the_prefactor_of_exp(−ΔH/RT)_per_s": 18.9}}, "400 °C": {"log10_of_the_rate_per_s": {"ωB97M-V": 4.6, "PBE0-D3(BJ)": 5.1, "r²SCAN-D4": 5.7, "ωB97M(2)": 3.8, "CCSD(T)": 4.0}, "spread_across_methods_in_powers_of_ten": 1.8, "in_ωB97M-V": {"set_by": "the products' parting", "ΔH_kJ_per_mol": 184, "log10_of_the_prefactor_of_exp(−ΔH/RT)_per_s": 18.9}}}, "species": [{"species": "Pb(NMe2)2", "name": "bis(dimethylamido)lead", "formula": "C4H12N2Pb", "spin": "singlet", "spins_tried": ["singlet", "triplet"], "starts_relaxed": {"by the learned potential": 38, "by DFT, until clearly higher": 3}, "in_PBE0-D3(BJ)": {"bonds_to_the_centre": [{"ligand": "NMe2", "count": 2, "distances_Å": {"Pb–N": 2.14}, "bond_order": 0.97, "relaxed_force_constant_N_per_m": 230, "ligand's_intrinsic_charge_e": -0.34}], "angles_degrees": {"N–Pb–N": [98]}, "centre's_charge_e": {"intrinsic": 0.67, "Bader": 1.01}, "dipole_moment_D": 0.83, "highest_filled_level_eV": -5.44, "orbital_gap_eV": 3.89, "zero_point_energy_kJ_per_mol": 425.0, "entropy_at_298_K_J_per_mol_K": 434, "strongest_harmonic_infrared_bands_[cm⁻¹,km/mol]": [[980, 212], [1239, 93], [2951, 545], [2956, 94], [2978, 231]], "atoms_Å": "Pb 0.000 0.000 0.000; C 0.674 -2.962 -0.616; N 1.200 -1.771 -0.009; C 2.548 -1.938 0.454; H 1.313 -3.320 -1.438; H -0.324 -2.786 -1.029; H 0.584 -3.793 0.101; H 2.625 -2.651 1.290; H 2.969 -0.989 0.784; H 3.194 -2.325 -0.350; C 0.829 2.452 1.706; N 0.983 1.028 1.598; C 1.751 0.474 2.676; H 0.386 2.745 2.670; H 1.789 2.985 1.621; H 0.178 2.838 0.915; H 1.339 0.781 3.650; H 1.741 -0.615 2.646; H 2.803 0.802 2.662"}}, {"species": "Pb(NMe2)", "name": "(dimethylamido)lead", "formula": "C2H6NPb", "spin": "doublet", "⟨S²⟩_in_ωB97M-V": 0.753, "spins_tried": ["doublet", "quartet"], "starts_relaxed": {"by the learned potential": 34, "by DFT, until clearly higher": 2}, "in_PBE0-D3(BJ)": {"bonds_to_the_centre": [{"ligand": "NMe2", "count": 1, "distances_Å": {"Pb–N": 2.125}, "bond_order": 1.12, "relaxed_force_constant_N_per_m": 247, "ligand's_intrinsic_charge_e": -0.27}], "centre's_charge_e": {"intrinsic": 0.27, "Bader": 0.47}, "centre's_intrinsic_spin_population": 1.05, "dipole_moment_D": 0.09, "highest_filled_level_eV": -4.31, "orbital_gap_eV": 2.23, "zero_point_energy_kJ_per_mol": 212.0, "entropy_at_298_K_J_per_mol_K": 334, "strongest_harmonic_infrared_bands_[cm⁻¹,km/mol]": [[990, 93], [1227, 39], [1454, 25], [2966, 272], [2997, 89]], "atoms_Å": "Pb 0.000 0.000 0.000; C -3.118 -0.450 0.263; N -1.829 -0.639 0.873; C -1.921 -1.310 2.143; H -3.021 0.060 -0.697; H -3.784 0.150 0.901; H -3.626 -1.410 0.086; H -2.381 -2.304 2.043; H -0.932 -1.440 2.585; H -2.538 -0.743 2.856"}}, {"species": "NMe2", "name": "dimethylaminyl radical", "formula": "C2H6N", "smiles": "C[N]C", "spin": "doublet", "⟨S²⟩_in_ωB97M-V": 0.754}], "run_times": ["search over shapes, conformers and spins, with the learned potential OrbMol-v2, 3 runs (9 to 19 atoms): 11 to 123 s each on 4 vCPUs (AMD EPYC).", "PBE0-D3(BJ) relaxations and vibrations, in the DFT code (19 atoms): 431 s on 8 vCPUs (AMD EPYC).", "single points in four functionals, with PBE0's charges and bond orders, in the DFT code (19 atoms): 162 s on 8 vCPUs (AMD EPYC).", "PBE0-D3(BJ) relaxations and vibrations, in the DFT code, 2 runs (9 to 10 atoms): 16 to 483 s each on 4 vCPUs (AMD EPYC).", "single points in four functionals, with PBE0's charges and bond orders, in the DFT code, 2 runs (9 to 10 atoms): 31 to 155 s each on 4 vCPUs (AMD EPYC).", "PBE0 single points without and with spin–orbit coupling, in the DFT code (19 atoms): 14 s on 8 vCPUs (AMD EPYC).", "CCSD(T) in a triple-zeta basis, and MP2 in a quadruple-zeta one, in the DFT code (19 atoms): 161 s on 32 vCPUs (AMD EPYC).", "PBE0 single points without and with spin–orbit coupling, in the DFT code, 2 runs (9 to 10 atoms): 23 to 45 s each on 4 vCPUs (AMD EPYC).", "CCSD(T) in a triple-zeta basis, and MP2 in a quadruple-zeta one, in the DFT code (10 atoms): 160 s on 16 vCPUs (AMD EPYC).", "CCSD(T) in a triple-zeta basis, and MP2 in a quadruple-zeta one, in the DFT code (9 atoms): 28 s on 8 vCPUs (AMD EPYC).", "PBE0-D3(BJ) single points of the two unrelaxed fragments, in the DFT code (10 atoms): 19 s on 4 vCPUs (AMD EPYC)."]}